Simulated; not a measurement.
{"formula": "CrPt9In2", "space_group": "P4/mmm", "property": "magnetocrystalline anisotropy and orbital moments", "method": {"name": "r²SCAN with spin–orbit coupling, by second variation with a local stand-in for r²SCAN's exchange–correlation kernel in the spins' response", "program": "dft", "known_error": "On 20 ferromagnetic metals in our tests, given their measured structures and orders, it had the measured easy direction for 15 and the anisotropy constant within a factor of two for 10, but another order can reverse its sign."}, "notes": ["These values belong to the calculated collinear order, which may well not be the real one, and another order would have others.", "Orbital moments are means over a site's atoms, within atomic spheres, in second variation, and positive where parallel to the atom's spin.", "The finest k-mesh has 2,646 points, with 205 empty bands and a smearing of 0.1 eV.", "The anisotropy is for 0 K, and includes the dipolar energy. We haven't tested the orbital moments against measurements.", "An element's sites are numbered as they come in the structure.", "The remaining notes are on the crystal's structure and ground state.", "r²SCAN puts the magnetic metals Cr, Fe and Co too low in energy beside many of their compounds, so one that has been made can seem unstable, most of all where that element is among its competing phases.", "r²SCAN can give a metal moments that are too large, or that the real one lacks, and can choose the wrong order."], "caution": "Some of these results are doubtful; see the notes after them.", "structure": {"cell": {"a": 3.978, "c": 11.916}, "sites": [["Cr", "1a", 0, 0, 0], ["Pt", "1c", 0.5, 0.5, 0], ["Pt", "2e", 0, 0.5, 0.5], ["Pt", "2h", 0.5, 0.5, 0.3291], ["Pt", "4i", 0, 0.5, 0.1578], ["In", "2g", 0, 0, 0.3309]], "relaxed_in": "r²SCAN", "starting_structure": "a calculated one from the Alexandria database"}, "values": {"anisotropy_constant_MJ_per_m3": -0.035, "anisotropy_energy_meV_per_magnetic_atom": -0.041, "easy_plane_at_right_angles_to": "c", "direction_is_clear_of_the_k_point_error": false, "orbital_moments_μB": {"spins along c": {"Cr": 0.094, "Pt3": 0.007, "Pt4": 0.034}, "spins along [110]": {"Cr": 0.123, "Pt3": 0.006, "Pt4": 0.038}}}, "ground_state": {"method": "r²SCAN", "program": "dft", "energy_above_hull_meV_per_atom": 3, "magnetic_order": "antiferromagnetic", "kind_of_order_is_decided_in_this_method": false}, "notes_on_the_results": {"notes": ["In the calculated order, spins are parallel out to 11.25 Å, and opposed in all of the Cr–Cr pairs at 11.92 Å and in none at 11.94 Å. The real crystal's pattern can be another.", "Spin–orbit coupling is added to the collinear state by second variation. In r²SCAN the spin moments within atomic spheres are Cr ±2.98, Pt4 ±0.05 μB.", "The spins come out lying in the plane at right angles to c. Along c they cost 0.041 meV per magnetic atom more, so K = −0.035 MJ/m³, to within about 0.080 from the k-points and their smearing. K is too near its error, so which direction is easier isn't settled.", "In meV per magnetic atom, the energy along [110] less that along c is made of +0.022 from spin–orbit coupling in second variation and −0.062 from the dipolar fields of every atom's moment (without a sample's shape). Half the change in each element's spin–orbit energy is Cr +0.396, Pt +0.597, In +0.051. That splits what two elements cause together equally between them, and would add up to the first part if second order were exact. Here the shares add up to +1.044, which is far from it, so they are at best a rough guide to which element causes the anisotropy.", "The elements' parts add up to far more than the first part, as second order isn't enough, so second variation may be far off a self-consistent result.", "The remaining notes are on the crystal's structure and ground state.", "The magnetic order is undecided, since the lowest states are too close to rank with confidence."]}, "run_times": {"this_property": ["r²SCAN single point with force-theorem magnetic anisotropy, 3 runs (24 atoms, 98 k-points, spin-polarised): from 1.8 min to 21 min (784-point k-mesh for the non-self-consistent bands) on 16 vCPUs (AMD EPYC), summing to 37 min.", "pymatgen, Ewald sums of magnetic dipoles: 1 s on 4 vCPUs (AMD EPYC).", "Together these used 9.9 vCPU-hours."]}}